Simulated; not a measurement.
{"material": "amorphous SiO₂/largely crystalline HfO₂ with an oxide layer of 75% Ti and 25% Bi", "family": "dipole layers between amorphous silica and largely crystalline hafnia", "design": {"dopant": "Ti", "codopant": "Bi", "share": 25}, "added_cations_1e14_per_cm2": {"Bi": 1.81, "Ti": 5.44}, "method": "Learned potentials made this structure. NEP89 quenched the two films, and PET-MAD relaxed them, and then, with every mass set to 25 u, melted the middle of the stack at 5000 K, held it at 3200 K for 4.5 ps, cooled it to 1400 K in 9 ps and then to 100 K, and relaxed it. r²SCAN at 500 eV (PAW, Γ point, dipole correction) then relaxed it for up to 12 steps, towards 0.12 eV/Å. Atoms tagged 0 stayed where the potentials put them, and those tagged 2 moved as one body. The undoped stacks' and crystalline oxides' values were calculated beforehand in the DFT code, with the same PAW files. A threshold shift is the vacuum step of a blank, which is the same stack with a layer of HfO₂, less this stack's.", "check_against_measurements": "This method missed its check: for six elements, differences between mean shifts were 0.32 V off, where 0.25 was allowed and predicting no change gives 0.44. That supports a large change's direction, and not its size. The other quantities are unchecked. No measured shift was compared for Bi. Measured with Ti alone, in other stacks: about +0.25 V for 1 nm of its oxide (Maeng et al., Applied Physics Letters 96, 082905, 2010).", "limits": "There is no silicon channel, gate metal or fixed charge, and the layer was put at the interface by hand. The potentials have no explicit long-range electrostatics. PET-MAD's energies favour large dipoles more than r²SCAN's do, so it probably exaggerates differences between layers. The slab's free faces can set its gap. The melt's height is fixed by an assumed volume for each oxide, which the added thickness mostly repeats.", "note": "This is one small glass. Its step scatters from glass to glass by 0.6 to 1.2 V, depending on the layer, so only the mean of many is a prediction. A state's shares are as the DFT code divides it among the atoms, and another division would give other shares.", "zero_of_the_shifts": "The blank only adds HfO₂ to HfO₂, which should shift nothing, yet its vacuum step lies 0.26 ± 0.05 V from that of the stack with no layer, for an unknown cause. So the zero of these shifts is unsure by about that much, and those from the blank were mostly more negative than the measured ones.", "threshold_shift_of_all_cells_V": {"mean": -0.28, "standard_error": 0.057, "cells": 126, "mean_from_the_stack_with_no_layer": -0.018}, "left_out_of_the_mean_because": "the gap was under 0.2 eV", "r2SCAN": {"vacuum_step_hafnia_less_silica_eV": -3.403, "slab_gap_eV": 0.031, "highest_filled_state_shares": {"Si": 0.04, "O": 0.96, "Hf": 0.0, "Ti": 0.0, "Bi": 0.0}, "lowest_empty_state_shares": {"Si": 0.01, "O": 0.24, "Hf": 0.04, "Ti": 0.67, "Bi": 0.04}, "threshold_shift_V": 2.03, "largest_force_left_eV_per_angstrom": 0.086, "dopants": {"Bi": {"effective_coordination_number": 2.96, "oxygen_bond_angstrom": 2.189, "share_of_its_oxygens_on_Si": 0.6, "share_of_its_oxygens_on_Hf": 0.2}, "Ti": {"effective_coordination_number": 4.28, "oxygen_bond_angstrom": 1.849, "share_of_its_oxygens_on_Si": 0.42, "share_of_its_oxygens_on_Hf": 0.5}}, "Si_O_Si_bridges": 38, "oxygens_on_one_Si": 20, "O_O_bonds": 0}, "structure_from_the_learned_potentials": {"cell_angstrom": [10.5, 10.5, 29.0], "elements": "Si Si Si O Si O Si O O O O Si Si Si Si O O Si O Si Si O O Si O Si O O Si O O Si O Si O Si Si O Si Si Si O O O O O O O O Si O O O O Si O O O O O O O O O O O O O O O O O O Hf Hf O O O O O O O O O Hf O O O O O O O O Hf O O O Hf O Hf O O Hf O Hf Hf Hf O O O Hf O O Hf Hf O O Hf O O Hf Hf O O O Hf Hf O O Hf Hf O Hf O O O O Hf Hf O O Hf O O Ti O Ti O Ti O O O Bi O O O O Ti O Bi Ti O O Ti O O O", "tags": "10111100011101110101110110100110100001000111000001010100100100000101011121111211211122212221211122121122112222222211222211212111121121211212122111111111111111111111111", "positions_angstrom": [[3.399, 4.774, 10.835], [4.583, 10.281, 6.152], [5.7, 7.817, 11.05], [0.246, 9.872, 11.313], [1.27, 3.361, 15.676], [7.717, 3.731, 10.14], [7.96, 3.932, 8.538], [3.571, 0.845, 5.394], [2.392, 4.998, 7.656], [2.551, 3.406, 10.622], [5.872, 6.939, 9.701], [8.264, 7.377, 12.409], [2.43, 1.911, 5.911], [5.396, 0.065, 15.402], [0.04, 4.371, 13.352], [2.831, 0.9, 9.877], [4.439, 0.126, 7.755], [8.993, 2.632, 14.9], [9.932, 1.533, 7.411], [9.902, 0.747, 11.115], [2.207, 1.875, 11.037], [4.717, 9.091, 10.94], [4.771, 2.489, 8.933], [0.374, 8.695, 12.394], [3.811, 10.232, 15.284], [3.667, 1.329, 8.557], [3.16, 5.993, 9.778], [2.744, 3.464, 5.483], [8.448, 7.494, 6.709], [4.973, 4.29, 10.933], [1.762, 8.569, 16.814], [3.612, 7.319, 6.44], [0.306, 4.854, 11.828], [7.721, 10.218, 5.971], [0.664, 5.128, 5.791], [2.115, 6.365, 8.488], [6.062, 6.389, 8.178], [7.86, 3.764, 15.381], [2.249, 4.91, 6.032], [8.604, 1.15, 8.264], [9.87, 1.815, 5.807], [3.048, 5.276, 12.353], [0.957, 7.378, 11.67], [9.035, 6.574, 11.191], [9.361, 3.34, 5.47], [0.924, 1.578, 5.342], [7.606, 2.42, 8.079], [9.434, 7.773, 7.987], [8.337, 8.736, 5.669], [0.108, 6.212, 10.906], [4.711, 6.505, 7.318], [2.133, 5.324, 19.231], [7.852, 10.403, 7.584], [2.272, 2.181, 16.108], [9.651, 4.77, 6.213], [9.295, 4.494, 7.786], [0.702, 6.214, 9.386], [6.132, 10.405, 5.626], [3.072, 6.178, 5.383], [6.159, 1.386, 11.119], [4.128, 8.732, 5.853], [7.008, 7.414, 7.403], [8.808, 6.131, 5.879], [6.715, 4.896, 8.168], [2.352, 7.602, 7.449], [9.41, 8.403, 13.05], [8.712, 0.802, 5.228], [1.493, 8.961, 13.553], [2.51, 1.845, 7.538], [9.057, 0.827, 9.756], [7.162, 8.303, 11.638], [0.576, 1.858, 11.143], [8.71, 1.746, 23.699], [3.361, 6.975, 19.672], [5.539, 1.806, 18.223], [9.989, 5.506, 14.395], [2.11, 1.947, 19.864], [8.68, 3.497, 21.745], [8.898, 7.97, 15.823], [5.899, 10.46, 13.828], [1.025, 8.732, 23.772], [4.235, 0.086, 18.026], [5.563, 1.65, 16.008], [10.388, 3.454, 18.492], [4.834, 5.234, 22.229], [8.713, 8.738, 23.708], [8.677, 10.485, 21.753], [9.86, 8.788, 20.096], [5.954, 3.488, 21.932], [3.464, 1.739, 23.711], [8.682, 6.996, 21.743], [4.638, 1.778, 20.051], [0.71, 6.991, 21.943], [3.153, 3.57, 19.679], [8.302, 1.16, 15.03], [7.4, 5.444, 19.606], [3.465, 8.729, 23.699], [7.424, 6.987, 23.325], [10.254, 2.763, 15.889], [10.09, 5.242, 22.23], [6.61, 5.763, 16.623], [4.623, 8.823, 20.085], [7.418, 3.492, 23.325], [3.43, 6.968, 21.751], [8.871, 6.893, 19.45], [3.012, 0.179, 19.678], [10.09, 8.737, 22.242], [3.424, 10.491, 21.754], [3.425, 3.479, 21.745], [3.463, 5.225, 23.705], [10.09, 1.74, 22.237], [1.023, 1.74, 23.767], [1.02, 5.24, 23.763], [7.421, 10.489, 23.333], [5.905, 5.152, 18.326], [9.488, 9.957, 17.853], [0.702, 3.49, 21.946], [2.174, 10.486, 23.342], [6.274, 8.735, 23.757], [0.703, 10.487, 21.959], [9.034, 9.921, 15.916], [8.721, 3.599, 19.568], [6.269, 5.238, 23.754], [1.534, 0.134, 18.224], [8.71, 5.246, 23.696], [8.307, 6.074, 15.539], [2.092, 0.197, 16.304], [7.025, 3.174, 18.444], [6.759, 0.3, 18.86], [2.173, 6.982, 23.336], [8.548, 10.351, 19.624], [6.524, 2.606, 13.362], [4.833, 1.739, 22.235], [6.27, 9.595, 16.376], [6.271, 1.745, 23.758], [9.244, 1.671, 20.042], [7.438, 8.332, 19.085], [4.841, 8.733, 22.232], [5.708, 8.942, 18.323], [5.949, 10.489, 21.948], [7.644, 6.558, 13.658], [2.174, 3.486, 23.334], [5.956, 6.984, 21.934], [1.408, 4.736, 16.573], [6.108, 3.237, 14.94], [2.12, 8.668, 19.686], [0.421, 5.093, 18.111], [5.162, 6.902, 12.305], [0.728, 8.859, 18.444], [8.743, 0.772, 12.263], [1.401, 3.807, 14.105], [4.991, 4.514, 14.54], [1.408, 7.284, 15.104], [2.892, 1.259, 12.386], [9.92, 5.253, 20.146], [3.417, 7.016, 14.619], [4.453, 3.587, 18.071], [5.977, 2.996, 10.189], [0.332, 10.408, 15.465], [3.668, 9.813, 12.695], [6.988, 1.007, 12.632], [4.566, 5.249, 20.121], [9.479, 3.116, 13.421], [4.269, 5.911, 13.49], [0.253, 7.111, 18.438], [9.151, 5.621, 17.555], [4.779, 7.052, 18.217]]}, "structure_after_r2SCAN": {"cell_angstrom": [10.5, 10.5, 29.0], "elements": "Si Si Si O Si O Si O O O O Si Si Si Si O O Si O Si Si O O Si O Si O O Si O O Si O Si O Si Si O Si Si Si O O O O O O O O Si O O O O Si O O O O O O O O O O O O O O O O O O Hf Hf O O O O O O O O O Hf O O O O O O O O Hf O O O Hf O Hf O O Hf O Hf Hf Hf O O O Hf O O Hf Hf O O Hf O O Hf Hf O O O Hf Hf O O Hf Hf O Hf O O O O Hf Hf O O Hf O O Ti O Ti O Ti O O O Bi O O O O Ti O Bi Ti O O Ti O O O", "tags": "10111100011101110101110110100110100001000111000001010100100100000101011121111211211122212221211122121122112222222211222211212111121121211212122111111111111111111111111", "positions_angstrom": [[3.485, 4.958, 10.826], [4.583, 10.281, 6.152], [5.793, 8.075, 10.891], [0.439, 10.191, 11.14], [1.536, 3.983, 15.636], [7.752, 3.765, 10.143], [7.96, 3.932, 8.538], [3.571, 0.845, 5.394], [2.392, 4.998, 7.656], [2.657, 3.59, 10.624], [5.872, 7.003, 9.69], [8.393, 7.694, 12.224], [2.43, 1.911, 5.911], [5.685, 0.696, 15.276], [0.286, 4.848, 13.29], [2.856, 0.997, 9.92], [4.439, 0.126, 7.755], [9.251, 3.245, 14.916], [9.932, 1.533, 7.411], [10.006, 1.005, 11.042], [2.245, 2.08, 10.997], [4.814, 9.356, 10.714], [4.771, 2.489, 8.933], [0.549, 8.959, 12.14], [4.109, 10.857, 15.14], [3.667, 1.329, 8.557], [3.171, 6.136, 9.764], [2.744, 3.464, 5.483], [8.448, 7.494, 6.709], [5.055, 4.48, 10.865], [2.109, 9.287, 16.675], [3.612, 7.319, 6.44], [0.525, 5.18, 11.746], [7.721, 10.218, 5.971], [0.664, 5.128, 5.791], [2.115, 6.365, 8.488], [6.062, 6.389, 8.178], [8.106, 4.382, 15.332], [2.249, 4.91, 6.032], [8.604, 1.15, 8.264], [9.87, 1.815, 5.807], [3.223, 5.543, 12.328], [1.048, 7.674, 11.336], [9.104, 6.73, 11.117], [9.361, 3.34, 5.47], [0.924, 1.578, 5.342], [7.606, 2.42, 8.079], [9.434, 7.773, 7.987], [8.337, 8.736, 5.669], [0.164, 6.436, 10.756], [4.711, 6.505, 7.318], [2.471, 6.177, 19.049], [7.852, 10.403, 7.584], [2.579, 2.844, 16.058], [9.651, 4.77, 6.213], [9.295, 4.494, 7.786], [0.686, 6.208, 9.263], [6.132, 10.405, 5.626], [3.072, 6.178, 5.383], [6.171, 1.59, 11.162], [4.128, 8.732, 5.853], [7.008, 7.414, 7.403], [8.808, 6.131, 5.879], [6.715, 4.896, 8.168], [2.352, 7.602, 7.449], [9.578, 8.706, 12.789], [8.712, 0.802, 5.228], [1.692, 9.216, 13.287], [2.51, 1.845, 7.538], [9.021, 0.933, 9.787], [7.277, 8.55, 11.414], [0.618, 2.17, 11.003], [9.027, 2.598, 23.499], [3.692, 7.801, 19.477], [5.847, 2.604, 18.04], [10.258, 6.054, 14.269], [2.442, 2.738, 19.698], [8.997, 4.349, 21.544], [9.209, 8.582, 15.638], [6.248, 11.016, 13.757], [1.342, 9.584, 23.572], [4.56, 0.868, 17.864], [5.846, 2.285, 15.854], [10.884, 4.24, 18.469], [5.151, 6.086, 22.028], [9.03, 9.591, 23.508], [8.994, 11.338, 21.552], [10.197, 9.62, 19.913], [6.271, 4.34, 21.732], [3.781, 2.591, 23.511], [9.0, 7.849, 21.543], [4.956, 2.612, 19.866], [1.027, 7.843, 21.743], [3.451, 4.373, 19.478], [8.54, 1.794, 15.045], [7.7, 6.269, 19.455], [3.783, 9.582, 23.499], [7.741, 7.84, 23.125], [10.513, 3.402, 15.908], [10.407, 6.095, 22.03], [6.902, 6.546, 16.48], [4.928, 9.661, 19.919], [7.736, 4.344, 23.125], [3.748, 7.82, 21.551], [9.171, 7.704, 19.282], [3.322, 0.964, 19.482], [10.407, 9.59, 22.042], [3.742, 11.343, 21.554], [3.742, 4.331, 21.545], [3.781, 6.078, 23.505], [10.408, 2.592, 22.037], [1.34, 2.593, 23.567], [1.338, 6.092, 23.563], [7.738, 11.342, 23.133], [6.212, 5.925, 18.167], [9.79, 10.719, 17.625], [1.019, 4.342, 21.746], [2.492, 11.338, 23.142], [6.592, 9.588, 23.556], [1.02, 11.34, 21.759], [9.378, 10.55, 15.704], [9.07, 4.461, 19.305], [6.586, 6.091, 23.554], [1.842, 0.898, 18.046], [9.028, 6.099, 23.495], [8.566, 6.696, 15.386], [2.4, 0.852, 16.111], [7.328, 3.983, 18.267], [7.085, 1.125, 18.68], [2.49, 7.834, 23.135], [8.89, 11.187, 19.395], [6.834, 3.224, 13.165], [5.15, 2.592, 22.034], [6.564, 10.248, 16.256], [6.588, 2.597, 23.558], [9.529, 2.517, 19.816], [7.777, 9.17, 18.954], [5.159, 9.586, 22.032], [6.047, 9.738, 18.18], [6.266, 11.341, 21.748], [7.796, 6.987, 13.558], [2.491, 4.338, 23.133], [6.273, 7.836, 21.734], [1.71, 5.415, 16.431], [6.402, 3.818, 14.755], [2.435, 9.445, 19.524], [0.768, 5.885, 17.976], [5.239, 7.344, 12.263], [1.034, 9.647, 18.278], [8.982, 1.102, 12.308], [1.637, 4.306, 14.047], [5.217, 5.061, 14.534], [1.558, 7.875, 15.066], [2.896, 1.492, 12.374], [10.261, 6.106, 19.977], [3.518, 7.443, 14.552], [4.753, 4.38, 17.885], [5.968, 3.123, 10.123], [0.669, 11.028, 15.203], [3.898, 10.131, 12.505], [7.238, 1.545, 12.562], [4.878, 6.062, 19.936], [9.714, 3.617, 13.416], [4.368, 6.334, 13.435], [0.454, 7.9, 18.163], [9.418, 6.164, 17.489], [5.126, 7.866, 18.062]]}, "run_times": ["melt and quench of 2 cells with the learned potential PET-MAD, 64 runs (167 atoms): 2,158 to 6,281 s each on 4 vCPUs (AMD EPYC, Intel Xeon).", "r²SCAN relaxation, 128 runs (167 atoms): 103 to 1,185 s each on 16 vCPUs (AMD EPYC, Intel Xeon).", "HSE06 single point, 4 runs (167 atoms): 488 to 725 s each on 16 vCPUs (AMD EPYC, Intel Xeon)."]}